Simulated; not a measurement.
{"formula": "C20H10O18Sm2", "space_group": "P-1", "property": "band gap under pressure", "method": {"name": "r²SCAN+rVV10, from cells of slightly less and more volume with the shape and atoms relaxed, at 0 K", "program": "our DFT code", "known_error": "In our tests of r²SCAN on nine mostly stiff crystals without moments, the gap's dE/d ln V was on average 1.0 eV from the measured one and its dE/dP 7 meV per GPa, though a soft crystal's error per GPa can be many times that; none of those tests used our PAW files with 4f in the core."}, "notes": ["With 4f held in the core, the band edges are those of the other electrons, and the real crystal may have a 4f level between them.", "The remaining notes are on the crystal's structure and ground state.", "Sm is calculated as trivalent, with its 4f electrons held in the core, so their moment and levels are left out. Its PAW file is pslibrary's, regenerated with an added f projector that was set by agreement with VASP.", "Sm's empty 4f level may really lie below the conduction band, and narrow the gap.", "The gap in r²SCAN+rVV10 is usually too narrow, unless a real 4f level lies inside it."], "structure": {"cell": {"a": 6.302, "b": 9.28, "c": 9.369, "alpha": 88.14, "beta": 73.75, "gamma": 76.63}, "sites": [["Sm", "2i", 0.1504, 0.0593, 0.2806], ["H", "2i", 0.0217, 0.4228, 0.2598], ["H", "2i", 0.1776, 0.0734, 0.8136], ["H", "2i", 0.3185, 0.0088, 0.6559], ["H", "2i", 0.2079, 0.5637, 0.3651], ["H", "2i", 0.3084, 0.3413, 0.9], ["C", "2i", 0.1599, 0.6257, 0.8532], ["C", "2i", 0.3101, 0.2733, 0.4137], ["C", "2i", 0.332, 0.5638, 0.9322], ["C", "2i", 0.3358, 0.5359, 0.4247], ["C", "2i", 0.3454, 0.7981, 0.413], ["C", "2i", 0.3917, 0.4104, 0.9457], ["C", "2i", 0.3918, 0.8235, 0.9803], ["C", "2i", 0.4075, 0.3892, 0.4604], ["C", "2i", 0.4271, 0.6463, 0.4632], ["C", "2i", 0.4405, 0.656, 0.9877], ["O", "2i", 0.0816, 0.5259, 0.8003], ["O", "2i", 0.0988, 0.7598, 0.8369], ["O", "2i", 0.1452, 0.3133, 0.357], ["O", "2i", 0.153, 0.8756, 0.486], ["O", "2i", 0.1648, 0.0448, 0.7189], ["O", "2i", 0.2172, 0.8983, 0.0704], ["O", "2i", 0.3904, 0.1384, 0.4285], ["O", "2i", 0.4546, 0.8407, 0.293], ["O", "2i", 0.4612, 0.1243, 0.1116]], "relaxed_in": "r²SCAN+rVV10", "starting_structure": "a measured one from the Crystallography Open Database"}, "values": {"gap_slope_with_pressure_meV_per_GPa": 30.7, "gap_slope_with_log_volume_eV": -1.37, "least_direct_gap_slope_with_log_volume_eV": -1.62, "hydrostatic_bulk_modulus_GPa": 44.7}, "ground_state": {"method": "r²SCAN+rVV10", "program": "our DFT code", "energy_above_hull_meV_per_atom": 132, "band_gap_eV": 2.81, "magnetic_order_without_4f_moments": "none"}, "notes_on_the_results": {"notes": ["With 2% less and more volume (steps of 0.02 in ln V), and the shape and atoms relaxed, the pressure changes by +0.92 and −0.87 GPa, which is a bulk modulus of 44.7 GPa. Each 1% of volume changes a by 0.01%, b by 0.10% and c by 0.85%, and the angles too.", "The r²SCAN+rVV10 gap changes by +28 meV when squeezed and by −27 meV when stretched, so dE/d ln V is −1.37 eV and dE/dP is 30.7 meV per GPa.", "The least direct gap changes by +34 meV when squeezed and by −31 meV when stretched, so its dE/d ln V is −1.62 eV and its dE/dP is 36.2 meV per GPa."]}, "run_times": {"this_property": ["Our DFT code, r²SCAN+rVV10 relaxation in a fixed cell, 11 runs (50 atoms, 90 k-points): from 53 s (7 steps) to 4.1 min (9 steps) on 16 vCPUs, summing to 22 min.", "Our DFT code, r²SCAN+rVV10 single point with band energies, 3 runs (50 atoms, 24 k-points, bands at 80 k-points): 15 to 27 s each on 16 vCPUs, summing to 59 s.", "Together these used 6.2 vCPU-hours."]}}